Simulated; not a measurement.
{"material": "amorphous SiO₂/largely crystalline HfO₂ with an oxide layer of Pm, at 3.6×10¹⁴ cations/cm²", "family": "thinner and thicker dipole layers between amorphous silica and largely crystalline hafnia", "design": {"dopant": "Pm", "codopant": null, "share": 50, "cations": 4}, "added_cations_1e14_per_cm2": {"Pm": 3.63}, "method": "Learned potentials made this structure. NEP89 quenched the two films, and PET-MAD relaxed them, and then, with every mass set to 25 u, melted the middle of the stack at 5000 K, held it at 3200 K for 4.5 ps, cooled it to 1400 K in 9 ps and then to 100 K, and relaxed it. r²SCAN in our DFT code at 500 eV (PAW, Γ point, dipole correction) then relaxed it for up to 12 steps, towards 0.12 eV/Å. Atoms tagged 0 stayed where the potentials put them, and those tagged 2 moved as one body. The undoped stacks' and crystalline oxides' values were calculated beforehand in our DFT code, with the same PAW files. A threshold shift is the vacuum step of a blank, which is the same stack with a layer of HfO₂, less this stack's. The learned potential is poor for open 4f shells, so it melted La in place of Pm, and only the DFT relaxation tells the two apart. There Pm is trivalent, with its 4f electrons held in the core, so their levels are left out of the gap. The blank's layer has as many cations as this one. What HSE06 adds to the blank is taken from a blank with eight. No cell was tested for whether bonds still join the silica to the hafnia.", "check_against_measurements": "At this dose the method failed its check. With La, Al and Y, mean shifts from the blank were 0.165 V off, where predicting no shift gives 0.166, though the three came out in the measured order. From the stack with no layer, which wasn't the check's zero, they were 0.05 V off. The measured values were interpolated or scaled from other doses, and the other elements and quantities are unchecked at this one. No measured shift was compared for Pm.", "limits": "There is no silicon channel, gate metal or fixed charge, and the layer was put at the interface by hand. The potentials have no explicit long-range electrostatics. PET-MAD's energies favour large dipoles more than r²SCAN's do, so it probably exaggerates differences between layers. The slab's free faces can set its gap. The melt's height is fixed by an assumed volume for each oxide, which the added thickness mostly repeats.", "note": "This is one small glass. Its step scatters from glass to glass by 0.6 to 1.2 V, depending on the layer, so only the mean of many is a prediction. A state's shares are as our DFT code divides it among the atoms, and another division would give other shares.", "caution": "Some of these results are doubtful; see the notes after them.", "zero_of_the_shifts": "The blank only adds HfO₂ to HfO₂, which should shift nothing, yet its vacuum step lies 0.21 ± 0.05 V from that of the stack with no layer, for an unknown cause. So the zero of these shifts is unsure by about that much, and those from the blank were mostly more negative than the measured ones.", "threshold_shift_of_all_cells_V": {"mean": -0.421, "standard_error": 0.082, "cells": 128, "mean_from_the_stack_with_no_layer": -0.207}, "r2SCAN": {"vacuum_step_hafnia_less_silica_eV": -1.286, "slab_gap_eV": 4.059, "highest_filled_state_shares": {"O": 0.96, "Si": 0.03, "Hf": 0.0, "Pm": 0.01}, "lowest_empty_state_shares": {"O": 0.41, "Si": 0.0, "Hf": 0.57, "Pm": 0.02}, "threshold_shift_V": 0.057, "largest_force_left_eV_per_angstrom": 0.335, "dopants": {"Pm": {"effective_coordination_number": 5.72, "oxygen_bond_angstrom": 2.38, "share_of_its_oxygens_on_Si": 0.62, "share_of_its_oxygens_on_Hf": 0.48}}, "Si_O_Si_bridges": 42, "oxygens_on_one_Si": 12, "O_O_bonds": 0}, "structure_from_the_learned_potentials": {"cell_angstrom": [10.5, 10.5, 27.0], "elements": "O Si Si O O O Si O O O O Si O Si Si O Si Si O O O Si Si O O O O O O O O O Si O O O Si Si O O O Si O O O O Si O Si O Si O O O O Si O O Si Si O O Si Si O O Si O Si O O O Hf O O Hf O O Hf O O O Hf Hf Hf O O Hf O O Hf O O Hf O O O Hf O O O O O O Hf Hf O O O O O O O O O O O Hf Hf O O O O O O Hf Hf O O Hf O O Hf Hf Hf O O O O Hf O Hf Hf Hf O O Pm O Pm Pm O O Pm O", "tags": "1101111001111010111110111011011110010100000000110000011001111100100100001221221122211221221112221111111221112112122212211121221222112222211112211111111111", "positions_angstrom": [[1.422, 2.314, 9.205], [1.71, 7.986, 9.145], [0.545, 3.571, 8.607], [0.938, 2.52, 11.826], [0.05, 4.494, 9.787], [8.426, 3.355, 11.996], [4.404, 2.497, 11.487], [4.433, 6.752, 5.02], [5.133, 9.379, 5.516], [8.668, 9.236, 10.126], [4.86, 5.52, 9.249], [9.309, 7.794, 10.427], [9.847, 1.771, 13.659], [8.955, 9.348, 6.656], [5.89, 9.438, 11.624], [5.259, 4.156, 5.076], [2.444, 7.475, 13.388], [7.417, 7.051, 12.665], [2.077, 8.878, 12.634], [4.931, 1.642, 10.118], [9.984, 4.423, 13.767], [8.358, 6.497, 7.91], [2.849, 9.568, 11.372], [5.804, 3.265, 12.032], [3.476, 3.839, 11.322], [4.256, 7.725, 7.457], [8.742, 6.643, 9.46], [3.82, 9.176, 17.994], [6.817, 6.023, 7.834], [3.792, 1.759, 12.783], [8.89, 7.356, 11.944], [6.874, 10.36, 12.457], [5.87, 0.573, 9.24], [9.848, 2.943, 7.632], [9.446, 10.3, 7.87], [4.318, 9.688, 11.977], [4.066, 5.213, 5.454], [0.932, 1.554, 10.555], [5.896, 3.523, 7.486], [5.955, 1.586, 5.56], [10.474, 4.151, 5.343], [6.244, 3.152, 5.94], [1.408, 8.662, 7.693], [2.59, 8.597, 5.452], [10.284, 9.016, 5.731], [8.441, 7.936, 7.23], [7.092, 4.081, 11.464], [9.974, 0.928, 10.233], [6.064, 0.06, 6.174], [7.864, 3.404, 5.754], [1.165, 8.214, 6.16], [2.559, 4.74, 5.006], [1.379, 4.453, 7.509], [7.47, 0.991, 9.243], [1.959, 0.402, 11.119], [1.242, 4.994, 5.958], [0.971, 6.608, 5.989], [2.436, 6.539, 8.984], [8.998, 3.138, 13.533], [8.868, 0.16, 9.348], [5.848, 9.654, 10.006], [7.0, 4.211, 9.846], [9.262, 3.897, 6.418], [3.867, 6.323, 8.247], [2.814, 8.843, 9.946], [5.434, 0.229, 7.674], [4.122, 8.143, 5.859], [0.427, 7.816, 10.153], [6.134, 4.733, 8.547], [9.126, 5.378, 7.06], [7.634, 10.082, 6.017], [3.843, 5.244, 7.053], [3.996, 2.252, 16.728], [5.631, 7.757, 20.177], [5.63, 10.48, 19.984], [0.77, 5.156, 15.13], [9.13, 7.757, 20.176], [7.382, 5.271, 21.939], [0.289, 8.334, 15.711], [3.655, 3.89, 17.848], [9.133, 10.48, 19.984], [0.38, 2.83, 21.989], [9.131, 3.978, 21.565], [9.264, 5.328, 17.791], [7.28, 2.37, 16.499], [3.88, 5.271, 21.939], [9.129, 2.506, 20.176], [3.83, 7.726, 16.492], [3.88, 8.079, 21.991], [7.38, 2.829, 21.994], [9.106, 10.36, 17.814], [2.373, 1.269, 16.142], [6.243, 7.864, 11.888], [9.132, 9.227, 21.567], [0.381, 8.079, 21.99], [0.382, 0.022, 21.941], [8.783, 1.06, 16.241], [2.102, 5.191, 17.955], [0.483, 4.242, 16.95], [5.608, 8.829, 16.206], [7.438, 6.429, 18.094], [7.38, 9.107, 18.0], [0.377, 1.031, 18.36], [0.38, 5.272, 21.939], [2.131, 3.977, 21.565], [7.249, 7.688, 16.352], [5.632, 1.06, 16.341], [3.709, 7.37, 14.388], [7.38, 0.02, 21.941], [3.904, 1.166, 18.35], [7.789, 2.99, 14.604], [9.132, 5.231, 19.981], [2.161, 6.294, 16.318], [2.132, 10.48, 19.984], [5.631, 5.231, 19.983], [5.631, 2.506, 20.178], [7.314, 1.196, 18.342], [5.631, 3.978, 21.566], [7.38, 6.642, 20.465], [6.946, 5.493, 12.328], [7.461, 7.405, 14.227], [0.408, 6.32, 18.463], [2.131, 2.506, 20.176], [7.684, 3.977, 17.622], [3.881, 2.83, 21.992], [3.88, 1.391, 20.467], [5.627, 5.034, 17.718], [7.381, 8.079, 21.993], [2.13, 5.231, 19.982], [2.131, 9.227, 21.566], [9.588, 6.41, 16.101], [3.91, 6.411, 18.262], [0.38, 6.641, 20.464], [5.632, 9.228, 21.567], [0.379, 1.391, 20.466], [2.13, 7.758, 20.174], [3.881, 0.021, 21.942], [5.517, 3.594, 16.234], [1.016, 7.005, 14.107], [2.01, 10.354, 17.739], [5.551, 6.302, 16.226], [7.38, 1.392, 20.467], [3.88, 6.642, 20.465], [5.655, 10.164, 17.875], [2.234, 8.998, 16.061], [0.3, 9.15, 17.613], [1.669, 1.163, 13.769], [0.192, 9.776, 14.38], [8.481, 10.436, 14.097], [1.198, 4.768, 11.637], [2.829, 6.373, 12.265], [2.294, 4.203, 14.274], [4.35, 4.968, 13.391], [8.82, 8.968, 16.002]]}, "structure_after_r2SCAN": {"cell_angstrom": [10.5, 10.5, 27.0], "elements": "O Si Si O O O Si O O O O Si O Si Si O Si Si O O O Si Si O O O O O O O O O Si O O O Si Si O O O Si O O O O Si O Si O Si O O O O Si O O Si Si O O Si Si O O Si O Si O O O Hf O O Hf O O Hf O O O Hf Hf Hf O O Hf O O Hf O O Hf O O O Hf O O O O O O Hf Hf O O O O O O O O O O O Hf Hf O O O O O O Hf Hf O O Hf O O Hf Hf Hf O O O O Hf O Hf Hf Hf O O Pm O Pm Pm O O Pm O", "tags": "1101111001111010111110111011011110010100000000110000011001111100100100001221221122211221221112221111111221112112122212211121221222112222211112211111111111", "positions_angstrom": [[1.511, 2.347, 9.129], [1.763, 7.939, 9.099], [0.545, 3.571, 8.607], [1.222, 2.345, 11.763], [0.125, 4.465, 9.83], [8.604, 3.334, 11.794], [4.603, 2.362, 11.63], [4.433, 6.752, 5.02], [5.133, 9.379, 5.516], [8.77, 9.233, 10.144], [4.859, 5.525, 9.247], [9.414, 7.78, 10.397], [9.934, 1.61, 13.404], [8.955, 9.348, 6.656], [6.022, 9.319, 11.443], [5.259, 4.156, 5.076], [2.538, 7.412, 13.055], [7.502, 7.008, 12.519], [2.195, 8.856, 12.375], [5.048, 1.552, 10.194], [10.514, 4.222, 13.318], [8.358, 6.497, 7.91], [3.042, 9.511, 11.146], [6.025, 3.1, 12.164], [3.768, 3.754, 11.452], [4.256, 7.725, 7.457], [8.821, 6.643, 9.43], [3.762, 9.5, 17.584], [6.817, 6.023, 7.834], [3.909, 1.548, 12.824], [8.99, 7.306, 11.894], [6.997, 10.257, 12.255], [5.946, 0.545, 9.222], [9.848, 2.943, 7.632], [9.446, 10.3, 7.87], [4.469, 9.58, 11.831], [4.066, 5.213, 5.454], [1.09, 1.48, 10.433], [5.896, 3.523, 7.486], [5.955, 1.586, 5.56], [10.474, 4.151, 5.343], [6.244, 3.152, 5.94], [1.408, 8.662, 7.693], [2.59, 8.597, 5.452], [10.284, 9.016, 5.731], [8.441, 7.936, 7.23], [7.186, 4.001, 11.454], [10.09, 0.923, 10.179], [6.064, 0.06, 6.174], [7.864, 3.404, 5.754], [1.165, 8.214, 6.16], [2.559, 4.74, 5.006], [1.379, 4.453, 7.509], [7.537, 0.988, 9.256], [2.156, 0.306, 10.789], [1.242, 4.994, 5.958], [0.971, 6.608, 5.989], [2.398, 6.456, 8.924], [9.318, 3.084, 13.251], [8.932, 0.156, 9.357], [5.969, 9.554, 9.838], [6.966, 4.186, 9.855], [9.262, 3.897, 6.418], [3.867, 6.323, 8.247], [3.016, 8.687, 9.786], [5.434, 0.229, 7.674], [4.122, 8.143, 5.859], [0.52, 7.848, 10.14], [6.134, 4.733, 8.547], [9.126, 5.378, 7.06], [7.634, 10.082, 6.017], [3.843, 5.244, 7.053], [3.859, 2.658, 16.032], [5.58, 8.062, 19.682], [5.578, 10.785, 19.488], [0.885, 5.19, 14.808], [9.079, 8.061, 19.68], [7.331, 5.575, 21.443], [0.378, 8.291, 15.462], [3.758, 4.188, 17.368], [9.082, 10.784, 19.489], [0.328, 3.134, 21.493], [9.079, 4.282, 21.07], [9.277, 5.457, 17.328], [7.225, 2.593, 15.992], [3.828, 5.576, 21.443], [9.077, 2.811, 19.68], [3.793, 8.028, 16.116], [3.828, 8.384, 21.495], [7.329, 3.134, 21.498], [9.086, 10.519, 17.36], [2.259, 1.498, 15.637], [6.351, 7.734, 11.643], [9.08, 9.531, 21.072], [0.33, 8.383, 21.494], [0.33, 0.326, 21.445], [8.506, 1.031, 15.725], [2.139, 5.452, 17.521], [0.557, 4.365, 16.668], [5.534, 9.139, 15.792], [7.465, 6.668, 17.657], [7.27, 9.424, 17.6], [0.288, 1.313, 17.85], [0.328, 5.576, 21.443], [2.08, 4.281, 21.07], [7.141, 7.965, 16.062], [5.506, 1.42, 15.821], [3.775, 7.4, 14.098], [7.329, 0.324, 21.445], [3.804, 1.548, 17.78], [8.239, 3.35, 14.416], [9.081, 5.535, 19.486], [1.993, 6.712, 16.001], [2.08, 10.784, 19.488], [5.58, 5.536, 19.487], [5.58, 2.81, 19.682], [7.243, 1.521, 17.847], [5.58, 4.282, 21.07], [7.329, 6.946, 19.969], [7.036, 5.422, 12.33], [7.456, 7.528, 14.026], [0.332, 6.578, 17.972], [2.08, 2.81, 19.68], [7.558, 4.209, 17.178], [3.829, 3.134, 21.496], [3.829, 1.695, 19.971], [5.639, 5.229, 17.255], [7.33, 8.383, 21.497], [2.078, 5.535, 19.487], [2.08, 9.531, 21.071], [9.729, 6.356, 15.579], [3.86, 6.71, 17.818], [0.328, 6.946, 19.969], [5.58, 9.532, 21.072], [0.328, 1.695, 19.97], [2.079, 8.062, 19.678], [3.829, 0.325, 21.446], [5.518, 3.923, 15.537], [1.116, 6.914, 13.689], [1.994, 10.692, 17.266], [5.515, 6.562, 15.841], [7.328, 1.696, 19.971], [3.829, 6.946, 19.969], [5.555, 10.554, 17.376], [2.262, 9.305, 15.539], [0.366, 9.397, 17.212], [1.727, 0.75, 13.521], [0.175, 9.526, 13.945], [8.6, 10.295, 13.797], [1.624, 4.542, 11.415], [3.033, 6.27, 12.036], [2.753, 4.3, 14.624], [4.614, 5.136, 13.463], [8.901, 8.953, 15.774]]}, "notes_on_the_results": {"known_limit": "Where our DFT code holds a lanthanide's 4f shell in the core, it uses pslibrary's PAW files with an added f projector. That projector was set by agreement with VASP, so a repeat in VASP isn't wholly independent. "}, "run_times": ["melt and quench of 2 cells with the learned potential PET-MAD, 64 runs (154 atoms): 2,827 to 5,290 s each on 4 vCPUs (AMD EPYC).", "r²SCAN relaxation in our DFT code, 128 runs (154 atoms): 116 to 854 s each on 16 vCPUs (AMD EPYC, Intel Xeon).", "HSE06 single point in our DFT code, 4 runs (154 atoms): 492 to 603 s each on 16 vCPUs (AMD EPYC)."]}